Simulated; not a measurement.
{"formula": "CaRuGe2", "space_group": "P2_1/m", "property": "plasma frequency and Fermi velocity", "method": {"name": "r²SCAN", "program": "The DFT code and BoltzTraP2 26.3.1", "known_error": "In our tests on 28 metals, its plasma frequencies missed the measured ones by 13% in the median and were mostly too high, most of all in the magnets Fe and FeSn, at 1.7 and 2.6 times the measured."}, "notes": ["BoltzTraP2 interpolated the bands from 360 irreducible k-points. The sums over the Fermi surface are at 300 K, without spin–orbit coupling. The plasma frequency is Drude's, unscreened. All electrons are taken to have one mean free path λ, which isn't calculated. Correlations that make electrons heavier are left out."], "structure": {"cell": {"a": 4.625, "b": 4.142, "c": 8.46, "beta": 102.54}, "sites": [["Ca", "2e", 0.083, 0.25, 0.2016], ["Ru", "2e", 0.3781, 0.25, 0.6146], ["Ge", "2e", 0.4645, 0.25, 0.9062], ["Ge", "2e", 0.8242, 0.25, 0.5128]], "relaxed_in": "r²SCAN", "starting_structure": "a calculated one from the Alexandria database"}, "values": {"plasma_frequency_eV": 3.65, "rms_fermi_velocity_1e5_m_per_s": 4.95, "resistivity_times_mean_free_path_1e-16_ohm_m2": 19.4, "lowest_plasma_frequency_eV": 2.8, "highest_plasma_frequency_eV": 4.19, "resistivity_times_mean_free_path_along_best_axis_1e-16_ohm_m2": 14.7, "resistivity_times_mean_free_path_along_worst_axis_1e-16_ohm_m2": 29.7}, "ground_state": {"method": "r²SCAN", "program": "dft", "energy_above_hull_meV_per_atom": 30, "magnetic_order": "none"}, "notes_on_the_results": {"notes": ["The plasma frequency is 4.19 eV along b, 3.82 at 2° from the normal to the bc plane and 2.80 at 2° from c, with a root mean square of 3.65. On their own k-mesh, these sums have 0.41 states per eV and atom at the Fermi level.", "The resistivity times λ is 14.7 × 10⁻¹⁶ Ω m² along b, 18.9 at 6° from the normal to the bc plane and 29.7 at 6° from c, with a harmonic mean of 19.4."]}, "run_times": {"this_property": ["r²SCAN single point with band energies, 3 runs (8 atoms, 280 k-points): from 10 s (bands at 144 k-points) to 14 s (bands at 360 k-points) on 16 vCPUs (AMD EPYC), summing to 37 s.", "BoltzTraP2, band interpolation and Boltzmann transport, 2 runs (8 atoms, 5 bands): 3 s (360 irreducible k-points) and 4 s (144 irreducible k-points) on 4 vCPUs (Intel Xeon).", "Together these used 10 vCPU-minutes."]}}